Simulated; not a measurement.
{"formula": "SrPdGe", "space_group": "I4_1md", "property": "band gap", "method": {"name": "HSE06, without phonons or spin–orbit coupling", "program": "dft", "known_error": "In our tests HSE06 closed several narrow gaps, of up to 0.3 eV, and an optical one of 0.75 eV. A zero can also be false where the real crystal has a lower symmetry."}, "structure": {"cell": {"a": 4.504, "c": 14.232}, "sites": [["Sr", "4a", 0, 0, 0], ["Pd", "4a", 0, 0, 0.4104], ["Ge", "4a", 0, 0, 0.5828]], "relaxed_in": "r²SCAN", "starting_structure": "a calculated one from the Alexandria database"}, "values": {"band_gap_eV": 0.0}, "ground_state": {"method": "r²SCAN", "program": "dft", "energy_above_hull_meV_per_atom": 34, "band_gap_eV": 0.0, "magnetic_order": "none"}, "notes_on_the_results": {"notes": ["The remaining notes are on the crystal's structure and ground state.", "The crystal lies 34 meV per atom above another structure of this formula, one from Alexandria in space group P2_1/c."]}, "run_times": {"this_property": ["HSE06 single point with band energies (6 atoms, 147 k-points, bands at 4 k-points): 19 s on 16 vCPUs (AMD EPYC)."]}}